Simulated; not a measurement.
{"formula": "Sn(PF6)F", "space_group": "P1", "property": "point defect", "of": {"defect": "Sn vacancy", "site": ["Sn", "1a", 0, 0, 0]}, "method": {"name": "r²SCAN+rVV10 supercell at one k-point, searched from several starting structures in PBEsol, corrected for its size, and set against HSE06's band edges", "program": "VASP 6.6.1, with our DFT code for the band edges and the permittivity, and pydefect 0.10.1 for the correction"}, "notes": ["Charges from +2 to −2 were calculated, in a supercell of 90 atoms whose images lie 10.4 Å apart. There, at one mean-value k-point, away from Γ, VASP relaxed 33 defect structures with PBEsol, and then, with r²SCAN+rVV10, the best at each charge that the defect held. A relaxation stops, often at its first step in the second functional, once it is predicted to gain under 4 meV more in the first or 8 meV in the second, and that gain is counted. One that runs out of steps may have up to 50 meV left. The size correction (after Kumagai and Oba) uses a static permittivity of 10.9 to 17.9 by axis. Of two sites it is on the one that is lowest at a charge of −2, by 0.04 eV in PBEsol. Its other charges were started only there, and on another site its levels may differ.", "Only the nearest neighbours are listed, so longer bonds may be left out.", "The remaining notes are on the crystal's structure and ground state.", "The gap of a halide in r²SCAN+rVV10 is typically 25 to 35% too narrow, by our tests."], "caution": "Some of these results are doubtful; see the notes after them.", "values": {"stable_charges": null, "transition_levels": null, "formation_energy_with_fermi_level_at_valence_band_top_eV": null, "formation_energy_with_fermi_level_in_mid_gap_eV": null}, "structure": {"cell": {"a": 4.697, "b": 6.998, "c": 7.218, "alpha": 105.32, "beta": 103.42, "gamma": 90.5}, "sites": [["Sn", "1a", 0, 0, 0], ["Sn", "1a", 0.3491, 0.6933, 0.597], ["P", "1a", 0.5954, 0.5394, 0.0864], ["P", "1a", 0.887, 0.158, 0.5167], ["F", "1a", 0.0279, 0.9495, 0.4279], ["F", "1a", 0.0847, 0.1621, 0.7375], ["F", "1a", 0.1533, 0.2774, 0.4795], ["F", "1a", 0.3365, 0.4197, 0.1269], ["F", "1a", 0.3923, 0.5331, 0.8649], ["F", "1a", 0.4656, 0.7466, 0.1751], ["F", "1a", 0.5396, 0.9243, 0.868], ["F", "1a", 0.627, 0.0338, 0.5547], ["F", "1a", 0.6955, 0.1438, 0.2962], ["F", "1a", 0.7233, 0.3342, 0.9894], ["F", "1a", 0.7583, 0.3624, 0.6064], ["F", "1a", 0.8007, 0.5497, 0.301], ["F", "1a", 0.8573, 0.6612, 0.0399], ["F", "1a", 0.986, 0.7701, 0.7274]], "relaxed_in": "r²SCAN+rVV10", "starting_structure": "a guess, made by putting other elements into another crystal's structure, and relaxing or resizing it with learned potentials"}, "ground_state": {"method": "r²SCAN+rVV10", "program": "our DFT code", "energy_above_hull_meV_per_atom": 0, "magnetic_order": "none"}, "notes_on_the_results": {"notes": ["The band edges are HSE06's, by our DFT code, 6.2 eV apart. Aligned by the mean electrostatic potential, HSE06's valence-band top lies 0.47 eV below r²SCAN+rVV10's, and its conduction-band bottom 0.40 eV above r²SCAN+rVV10's, whose gap is 5.38 eV with the supercell's settings. These values leave out spin–orbit coupling, which narrows the ground state's gap by 0.05 eV. Unless it is said below, a deep level stays put while those edges move, so its depth changes by that edge's shift.", "The defect's levels aren't settled, since at a charge of +2 the whole cell rearranged. Started from the same rearrangement, the perfect supercell gains nothing that matters in PBEsol, so the rearrangement is the defect's own, and reaches too far for this cell.", "The study goes on without counting those runs of the defect, so none of the numbers below is settled. As the Fermi level rises through the gap, the defect's charge goes from 0 to −1, then −2. (0/−1) isn't settled: it comes out 1.33 eV above the valence-band top and 4.91 eV below the conduction-band bottom, but would move towards the trapped hole's level by as much as that one is too deep. The crossing (0/−2) doesn't depend on that, and lies 1.82 eV above the valence-band top. (−1/−2) lies 2.30 eV above the valence-band top and 3.94 eV below the conduction-band bottom: its hole traps itself on a single Sn (one with 4 F neighbours). That comes from the closed shell's own orbital, counted from the band edge, which avoids the self-interaction that spreads such a carrier. This level moves with that edge, so HSE06's shift is no part of its depth.", "At a charge of −2, its 4 nearest F (at first 2.15 to 2.56 Å away) move by 0.1 to 0.3 Å outwards. At a charge of 0, one F atom nearby moves 2.6 Å, and then has 1 Sn at 1.85 Å. At a charge of −1 the defect has the trapped hole. 62% of its orbital is on one Sn, with 19% in all on two F nearby. The Sn's 4 bonds to F, of 2.14 to 2.44 Å, shorten by between 0.15 and 0.32 Å. The Sn moves 0.32 Å relative to those neighbours.", "Formation energy, not settled: −0.32 eV with the Fermi level in mid-gap (2.29 eV at the valence-band top and −6.57 eV at the conduction-band bottom), under the conditions of growth that favour the defect most, with a chemical potential, counted from the element at 0 K, of −1.96 eV for Sn, in equilibrium with solid PF₅ from the Materials Project and solid SnF₃ (structure by analogy). Under the conditions that favour it least, it costs 1.57 eV more. Where the energy is below zero, the defect would form until it had moved the Fermi level.", "At a charge of −1 the defect can capture an electron from the conduction-band bottom, which frees 3.94 eV. Its luminescence isn't settled, since its levels aren't, so these numbers are only for information. The atoms then move, by 7.7 amu^½ Å in mass-weighted distance, and give 1.82 eV to phonons, so the emission peaks at 2.12 eV. Of that relaxation, 0.55 eV is the correction for the cell's size, mostly for the ions' polarisation beyond it. The motion and its forces are only those within the cell. By the forces that set off that motion, the phonons' mean energy is 53 meV, and so the Huang–Rhys factor is 34. That makes the band 0.73 eV wide at half its height in the cold, and 0.83 eV at 300 K. The two states' parabolas cross 0.62 eV up, which is the classical barrier to capture without light. Any error in HSE06's gap passes into these energies.", "At a charge of +2, +1, 0 and −2 at least one starting structure didn't settle, or rearranged the whole cell, and is left out. At a charge of 0 or above, the vacancy's holes can bond the anions around it in many ways. So further starting structures brought those anions together, or moved one towards the empty site. The most promising new structures, if any, were also relaxed in r²SCAN+rVV10, and count where it finds them clearly lower. A still lower one isn't ruled out. At a charge of +1, r²SCAN+rVV10's own state would be stable. It is left out, since this method can't put a further hole's energy on the same footing as the trapped first one's, so the defect may well turn positive.", "These further numbers aren't settled. Another state at a charge of +2 isn't counted, since the whole cell rearranged. If it is counted, then by r²SCAN+rVV10's own states, at +2, +1, 0, −1 and −2, without the trapped one, (+2/0) lies 1.75 eV above the valence-band top."], "on_the_method": {"known_error": "This sort of defect wasn't checked systematically, but donors' levels deeper than 0.1 eV were 0.4 eV from measured ones on average, and anion vacancies' 0.6 eV; formation energies were 0.5 eV off for Schottky and Frenkel pairs, nearly all in halides, and a like calculation of neutral oxygen vacancies was 0.8 eV off."}}, "run_times": {"this_property": ["Our DFT code, r²SCAN single point (18 atoms, 45 k-points): 16 s on 4 vCPUs (AMD EPYC).", "Our DFT code, r²SCAN single point (18 atoms, 200 k-points): 14 s on 16 vCPUs (AMD EPYC).", "Our DFT code, r²SCAN single point with band energies, 3 runs (18 atoms, 45 k-points): from 6 s (bands at 30 k-points) to 20 s (bands at 170 k-points) on 16 vCPUs, summing to 37 s.", "Our DFT code, HSE06 single point with band energies (18 atoms, 36 k-points, bands at 2 k-points): 2.1 min on 16 vCPUs (Intel Xeon).", "Our DFT code, r²SCAN single point with band energies (18 atoms, 96 k-points, bands at 4 k-points): 6 s on 16 vCPUs (AMD EPYC).", "Our DFT code, r²SCAN DFPT Γ-point phonons, permittivity and Born charges with their ground state (18 atoms, 45 k-points, further k-points of its own for the field's response): 96 s on 16 vCPUs (Intel Xeon).", "pydefect, finite-size charge corrections, 42 runs: 1 to 4 s each on 4 vCPUs, summing to 97 s.", "Its runs, timed or not, include those on the perfect crystal, and any on an element, but not those behind its hull of competing phases."]}}